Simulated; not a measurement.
{"formula": "Sr2AlO4", "space_group": "I4/mmm", "property": "optical response and colour of a metal", "method": {"name": "r²SCAN", "program": "dft", "known_error": "In our tests on 21 metals, its reflectance near 633 nm missed the measured one by 4 percentage points in the median, but by 19 to 28 in copper, TiN and AuAl₂, and in an earlier test by 38 in VN."}, "notes": ["The spectrum is that of independent particles, without local fields or spin–orbit coupling. The free electrons' damping isn't calculated, but taken as 0.1 eV. The transitions between bands are smeared by 0.1 eV, and their lifetimes, which would smooth peaks and dips, are left out.", "A reflectance is a flat surface's at normal incidence, and the colour is that of its mirror reflection in daylight. They and ε are means over polarisations. The film is free-standing and has that mean ε, and the sunlight is AM1.5G. The sphere is far smaller than the wavelength, and a value for a range is a mean over photon energy. The dip is the lowest clear local minimum from 390 to 750 nm, and its place is only rough.", "These are the figures of the magnetic order that is given, and can change much with that order. The plasma energy and colour can be far off if the moments are false.", "The lowest plasmon is taken as the first energy at which ε₁ rises through zero with an ε₂ under 2, or under 5 if that zero is sharp. The strongest peak of energy loss can lie far higher.", "The remaining notes are on the crystal's structure and ground state.", "Without a U, r²SCAN can turn an insulating oxide or halide with moments into a metal.", "r²SCAN can give a metal moments that are too large, or that the real one lacks, and can choose the wrong order."], "values": {"unscreened_plasma_energy_of_free_electrons_eV": 1.34, "least_unscreened_plasma_energy_over_polarisations_eV": 1.13, "polarisation_of_plasmon_and_onset": "across c", "lowest_plasmon_eV": 1.18, "interband_onset_eV": null, "width_of_clear_window_above_plasmon_eV": 0.0, "reflectance_percent": {"450 nm": 4, "550 nm": 16, "633 nm": 19, "650 nm": 24}, "permittivity_at_633_nm": {"ε1": -0.14, "ε2": 1.8}, "dip_in_reflectance": {"wavelength_nm": 600, "reflectance_percent": 13}, "interband_ε2": {"0.5 eV": 14, "0.75 eV": 3.7, "1 eV": 2.0, "1.25 eV": 2.1, "1.5 eV": 3.7, "2 eV": 1.7, "3 eV": 0.29, "5 eV": 0.01}, "plasmonic_quality_−ε1/ε2_at_633_nm": 0.08, "colour_CIELAB": {"L*": 46, "a*": -10, "b*": 31, "C*": 33}, "sunlight_absorbed_by_an_opaque_piece_percent": 78, "daylight_through_a_10_nm_film_percent": 89, "width_of_hyperbolic_range_eV": 0.07, "absorption_of_a_small_sphere_in_water_um2_per_um3": {"400 to 700 nm": 13, "700 to 1350 nm": 13}, "mean_interband_ε2_from_800_to_2500_nm": 3.9}, "structure": {"cell": {"a": 3.804, "c": 12.439}, "sites": [["Sr", "4e", 0, 0, 0.3574], ["Al", "2a", 0, 0, 0], ["O", "4c", 0, 0.5, 0], ["O", "4e", 0, 0, 0.1548]], "relaxed_in": "r²SCAN", "starting_structure": "a calculated one from the Alexandria database"}, "ground_state": {"method": "r²SCAN", "program": "dft", "energy_above_hull_meV_per_atom": 60, "magnetic_order": "ferromagnetic"}, "notes_on_the_results": {"notes": ["The free electrons' plasma energy is 1.34 eV (1.4 across c and 1.1 along c). The plasmon is given for light polarised across c, where the crystal conducts best. With the transitions between bands, the lowest plasmon lies at 1.18 eV, where that polarisation's ε₁ rises through zero and ε₂, with the free electrons' part, is 1.5. By axis, the lowest plasmons are: 1.18 eV across c and 2.58 eV (a zero at 0.97 eV is too damped) along c.", "Up to 8 eV, the mean ε₂ of the transitions between bands has local peaks of 5.2 at 1.6 eV and 2.7 at 7.6 eV. For light polarised across c, the ε₂ of the transitions between bands is already over 1 at 0.3 eV, the lowest energy that is looked at, so no onset is given. But it falls under 1 higher up. Counting only energies below 5 eV, it stays there longest from 1.99 eV, and that stretch ends at 6.44 eV. It is over 1 at the plasmon, so no clear window, in which it would stay under 1, opens there.", "At 633 nm, by axis, ε is 0.46 + 1.2i across c and −1.3 + 3.1i along c. Depending on the polarisation, it reflects 10% across c and 37% along c, a contrast of 27 points.", "Between 0.5 and 5 eV, a small sphere of it in water absorbs with its most prominent peak at 0.89 eV, where its cross-section for each volume is 32 μm² per μm³ and ε is −3.0 + 2.3i for the polarisation that absorbs most. The sphere's plasmon needs ε₁ near −3.5 and a small ε₂.", "From 2.32 eV to 2.39 eV the crystal is hyperbolic: ε₁ is negative for one polarisation and positive for another, and in both larger in size than ε₂. The loss matters least at 2.36 eV, where ε is 1.8 + 0.33i across c and −1.2 + 1.1i along c. Its lower end is set by the negative ε₁, and just beyond it ε is −1.5 + 1.5i along c. Its upper end is set by the negative ε₁, and just beyond it ε is −0.90 + 0.90i along c."]}, "run_times": {"this_property": ["r²SCAN single point with independent-particle optics (7 atoms, 972 k-points, 39 empty bands, spin-polarised): 17 min on 4 vCPUs (AMD EPYC)."]}}